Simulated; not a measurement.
{"formula": "TaNbRh2Sn2", "space_group": "Pm", "property": "electric field gradients and quadrupole couplings", "method": {"name": "r²SCAN", "program": "dft", "known_error": "In our tests on 74 crystals, 83 quadrupole couplings of various elements lay typically 10% from the measured ones, and within 25% four times in five, though small ones can be far off."}, "notes": ["The gradients are for atoms at rest. Vzz is the tensor's principal value of largest size. A coupling is the size of eQVzz/h, for the isotope's tabulated quadrupole moment Q (Stone, IAEA, INDC(NDS)-0833, 2021). A site's number counts its element's sites in the structure's order.", "Spin–orbit coupling is left out, which can move the gradients at and beside Ta and Sn. In our tests it moved some heavy elements' by next to nothing, and Bi's in Bi₂Se₃ by over half.", "The remaining notes are on the crystal's structure and ground state.", "In an intermetallic compound, boride, carbide or silicide of a transition metal, the gap in r²SCAN can be too wide as well as too narrow."], "caution": "Some of these results are doubtful; see the notes after them.", "structure": {"cell": {"a": 8.712, "b": 4.356, "c": 13.07, "beta": 109.47}, "sites": [["Ta", "1a", 0, 0, 0], ["Ta", "1a", 0.2499, 0, 0.4999], ["Ta", "1a", 0.5001, 0, 0.0001], ["Ta", "1b", 0.125, 0.5, 0.7499], ["Nb", "1a", 0.7501, 0, 0.5002], ["Nb", "1b", 0.375, 0.5, 0.2501], ["Nb", "1b", 0.6252, 0.5, 0.7502], ["Nb", "1b", 0.8751, 0.5, 0.25], ["Rh", "1a", 0.1876, 0, 0.875], ["Rh", "1a", 0.4368, 0, 0.3755], ["Rh", "1a", 0.6879, 0, 0.8758], ["Rh", "1a", 0.9386, 0, 0.3754], ["Rh", "1b", 0.0622, 0.5, 0.1242], ["Rh", "1b", 0.3115, 0.5, 0.6248], ["Rh", "1b", 0.562, 0.5, 0.1242], ["Rh", "1b", 0.8138, 0.5, 0.6256], ["Sn", "1a", 0.1249, 0, 0.2497], ["Sn", "1a", 0.3751, 0, 0.75], ["Sn", "1a", 0.625, 0, 0.25], ["Sn", "1a", 0.8752, 0, 0.7504], ["Sn", "1b", 0.2499, 0.5, 0.9997], ["Sn", "1b", 0.5002, 0.5, 0.5004], ["Sn", "1b", 0.75, 0.5, 1.0001], ["Sn", "1b", 1.0001, 0.5, 0.5001]], "relaxed_in": "r²SCAN", "starting_structure": "a calculated one from the Open Quantum Materials Database"}, "values": {"sites": {"Ta1": {"Vzz_1e21_V_per_m2": 0.23, "asymmetry": 0.07, "isotope": "181Ta", "quadrupole_coupling_size_MHz": 17.9, "highest_NQR_line_MHz": 3.83}, "Ta2": {"Vzz_1e21_V_per_m2": 0.34, "asymmetry": 0.45, "isotope": "181Ta", "quadrupole_coupling_size_MHz": 26.1, "highest_NQR_line_MHz": 5.48}, "Ta3": {"Vzz_1e21_V_per_m2": 0.33, "asymmetry": 0.05, "isotope": "181Ta", "quadrupole_coupling_size_MHz": 25.0, "highest_NQR_line_MHz": 5.35}, "Ta4": {"Vzz_1e21_V_per_m2": 0.23, "asymmetry": 0.76, "isotope": "181Ta", "quadrupole_coupling_size_MHz": 17.5, "highest_NQR_line_MHz": 3.53}, "Nb1": {"Vzz_1e21_V_per_m2": -0.117, "asymmetry": 0.89, "Vzz_axis": "at 18° to its shortest bond (to Rh)", "isotope": "93Nb", "quadrupole_coupling_size_MHz": 0.903, "highest_NQR_line_MHz": 0.14}, "Nb2": {"Vzz_1e21_V_per_m2": -0.087, "asymmetry": 0.15, "Vzz_axis": "at 26° to its shortest bond (to Rh)", "isotope": "93Nb", "quadrupole_coupling_size_MHz": 0.676, "highest_NQR_line_MHz": 0.112}, "Nb3": {"Vzz_1e21_V_per_m2": -0.119, "asymmetry": 0.67, "Vzz_axis": "at 60° to its shortest bond (to Rh)", "isotope": "93Nb", "quadrupole_coupling_size_MHz": 0.924, "highest_NQR_line_MHz": 0.148}, "Nb4": {"Vzz_1e21_V_per_m2": -0.121, "asymmetry": 0.01, "Vzz_axis": "at 34° to its shortest bond (to Rh)", "isotope": "93Nb", "quadrupole_coupling_size_MHz": 0.935, "highest_NQR_line_MHz": 0.156}, "Rh1": {"Vzz_1e21_V_per_m2": 0.099, "asymmetry": 0.47}, "Rh2": {"Vzz_1e21_V_per_m2": -0.185, "asymmetry": 0.2}, "Rh3": {"Vzz_1e21_V_per_m2": 0.26, "asymmetry": 0.11}, "Rh4": {"Vzz_1e21_V_per_m2": 0.194, "asymmetry": 0.45}, "Rh5": {"Vzz_1e21_V_per_m2": -0.17, "asymmetry": 0.47}, "Rh6": {"Vzz_1e21_V_per_m2": 0.24, "asymmetry": 0.41}, "Rh7": {"Vzz_1e21_V_per_m2": 0.105, "asymmetry": 0.08}, "Rh8": {"Vzz_1e21_V_per_m2": -0.182, "asymmetry": 0.49}, "Sn1": {"Vzz_1e21_V_per_m2": 0.76, "asymmetry": 0.17}, "Sn2": {"Vzz_1e21_V_per_m2": 0.79, "asymmetry": 0.31}, "Sn3": {"Vzz_1e21_V_per_m2": -0.59, "asymmetry": 0.41}, "Sn4": {"Vzz_1e21_V_per_m2": -0.7, "asymmetry": 0.29}, "Sn5": {"Vzz_1e21_V_per_m2": 0.5, "asymmetry": 0.48}, "Sn6": {"Vzz_1e21_V_per_m2": -0.74, "asymmetry": 0.61}, "Sn7": {"Vzz_1e21_V_per_m2": -0.75, "asymmetry": 0.04}, "Sn8": {"Vzz_1e21_V_per_m2": -0.74, "asymmetry": 0.11}}}, "ground_state": {"method": "r²SCAN", "program": "dft", "energy_above_hull_meV_per_atom": 0, "magnetic_order": "none"}, "notes_on_the_results": {"notes": ["By Löwdin's projections, Nb1's d orbitals hold 4.13 electrons, and dxy + dx²−y² − (dxz + dyz)/2 − dz² is 0.00, with z along the axis of Vzz; Nb3's d orbitals hold 4.14 electrons, and dxy + dx²−y² − (dxz + dyz)/2 − dz² is 0.00, with z along the axis of Vzz; Nb4's d orbitals hold 4.13 electrons, and dxy + dx²−y² − (dxz + dyz)/2 − dz² is 0.00, with z along the axis of Vzz. These counts move charge from anions to cations, so they compare only between sites with like neighbours, and to about 0.03 electron. A positive imbalance makes Vzz more positive, but uneven p orbitals, which aren't counted, often outweigh it.", "Where the asymmetry is near 1, Vzz's sign and axis say little."]}, "run_times": {"this_property": ["r²SCAN single point with electric field gradients (24 atoms, 100 k-points): 43 s on 16 vCPUs (AMD EPYC).", "r²SCAN single point (24 atoms, 100 k-points): 64 s on 16 vCPUs (AMD EPYC).", "Together these used 29 vCPU-minutes."]}}